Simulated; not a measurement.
{"formula": "AgPbF6", "space_group": "P-1", "property": "effective masses", "method": {"name": "r²SCAN without spin–orbit coupling or phonons, as the bare bands' conductivity masses, averaged over each edge's carriers at 300 K", "program": "The DFT code and BoltzTraP2 26.3.1"}, "notes": ["A carrier's mass is the harmonic mean over directions.", "The distance to the next band is the least at one k-point, among the states within 0.1 eV of the edge.", "Spin–orbit coupling on its heavy atoms can change the masses markedly.", "The moments are held in their order, which a real crystal may have lost at 300 K. Another order, even of nearly the same energy, can halve or double a heavy mass.", "Values are capped at 50 mₑ. A heavier mass is only rough, and the interpolation's noise can make it far too light.", "The remaining notes are on the crystal's structure and ground state.", "r²SCAN can choose the wrong magnetic order, or give one to a crystal that really has none."], "caution": "Some of these results are doubtful; see the notes after them.", "structure": {"cell": {"a": 5.189, "b": 5.221, "c": 5.785, "alpha": 88.93, "beta": 65.84, "gamma": 61.49}, "sites": [["Ag", "1a", 0, 0, 0], ["Pb", "1g", 0, 0.5, 0.5], ["F", "2i", 0.1368, 0.1096, 0.2613], ["F", "2i", 0.1702, 0.2424, 0.7484], ["F", "2i", 0.4539, 0.4332, 0.2724]], "relaxed_in": "r²SCAN", "starting_structure": "a calculated one from the Materials Project"}, "values": {"electron_mass_mₑ": 25, "electron_masses_by_direction_mₑ": {"at 17° from [01−1]": 15, "at 20° from [011]": 27, "at 11° from the normal to the bc plane": "over 50"}, "electron_density_of_states_mass_mₑ": 20, "effective_density_of_conduction_states_at_300_K_per_cm3": 2.2e+21, "distance_to_the_next_conduction_band_of_its_spin_eV": 0.86, "hole_mass_mₑ": 3.3, "hole_masses_by_direction_mₑ": {"at 20° from [1−1−1]": 2.0, "at 14° from b": 4.5, "at 9° from [101]": 5.6}, "hole_density_of_states_mass_mₑ": 3.2, "effective_density_of_valence_states_at_300_K_per_cm3": 1.4e+20, "distance_to_the_next_valence_band_of_its_spin_eV": 0.11}, "ground_state": {"method": "r²SCAN", "program": "dft", "energy_above_hull_meV_per_atom": 2, "magnetic_order": "antiferromagnetic"}, "notes_on_the_results": {"notes": ["Electrons: 15.3 mₑ at 17° from [01−1], 26.9 at 20° from [011] and 61 at 11° from the normal to the bc plane, with a harmonic mean of 25.2. Their density-of-states mass, with all bands and valleys, is 19.9 mₑ. At the edge's own wavevector, the next band of its spin lies 1.95 eV higher. Among the states within 0.1 eV of the edge, that vertical distance falls to about 0.86 eV.", "The gap of these bands, 1.03 eV, is well under HSE06's, 2.78, so their edges may be other states than the real ones, or have other shapes.", "The magnetic cell is twice as large as the crystal's primitive cell. That folds the bands, so the next band can be the same one, brought from another wavevector.", "The remaining notes are on the crystal's structure and ground state.", "Without a U, the gap in r²SCAN of a compound with moments on an open d shell can be several times too narrow."], "on_the_method": {"known_error": "We have no test on magnets or on bands as narrow as its electrons' and holes', whose masses depend strongly on the functional, and whose real carriers often hop as small polarons."}}, "run_times": {"this_property": ["r²SCAN single point with band energies, 6 runs (16 atoms, 160 k-points, spin-polarised): from 9 s (bands at 20 k-points) to 35 s (bands at 320 k-points) on 16 vCPUs, summing to 2.1 min.", "BoltzTraP2, band interpolation and Boltzmann transport (16 atoms, 8 bands, 393 irreducible k-points): 7 s on 4 vCPUs (Intel Xeon).", "Together these used 34 vCPU-minutes."]}}